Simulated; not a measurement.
{"formula": "Ba3Zn2(BO3)3F", "space_group": "Pnma", "property": "orbital make-up of the electronic states", "method": {"name": "r²SCAN, with Löwdin's projections of the states", "program": "our DFT code", "known_error": "In our tests on 61 crystals, our DFT code and VASP agreed within 0.05 eV on a centre and 1 point on a share nine times in ten, but another choice of orbitals often changes a share by 10 to 60% of itself, and typically moves a centre by 0.1 eV, or by 0.3 for an early metal's d and 0.7 for a metal's p."}, "notes": ["Our DFT code projects the states on free atoms' orbitals, made orthogonal by Löwdin's method, and our own script averages over energy, so counts and shares are approximate.", "A shell's centre is the mean energy of the middle 80% of its filled states, over all its element's atoms, and its marks are the means around their 10% and 90% points. Its count includes its share of the bonds, so a formally empty shell has one too.", "What a shell has below the lowest energy that is counted, as in the 2s bands of N, O and F, is left out, so its count can be short.", "In our tests against measurement (in arXiv:1505.05245 and arXiv:2007.11150), r²SCAN put the d states of Zn and Cd 1.6 to 3.2 eV too high.", "Energies are from the valence-band top, and states are counted down to −12 eV, or −17 for Ba 5p and Zn 3d. A shell may have gaps between its marks, so its centre is a mean and needn't be a level. Weight in a distant band can pull a mark far out, and the centre too.", "The shares of the highest filled and the lowest empty state are means over any states that are degenerate with them. Those within 0.3 eV can differ, since a flatter band nearby can outweigh that state.", "The empty d shell of Ba is projected on for the shares, and not for the counts.", "The d shell of Ba is wide enough to take in part of the neighbours' states, so its weight in the filled states can be too high.", "These states are calculated without spin–orbit coupling, which would split Ba 5p.", "The remaining notes are on the crystal's structure and ground state.", "The gap in r²SCAN is typically 20 to 30% too narrow, by our tests."], "caution": "Some of these results are doubtful; see the notes after them.", "values": {"filled_shells": {"Ba 5p": {"electrons_per_atom": 5.9, "centre_eV": -10.82, "lower_mark_eV": -11.0, "upper_mark_eV": -9.8}, "Zn 3d": {"electrons_per_atom": 9.9, "centre_eV": -4.46, "lower_mark_eV": -5.9, "upper_mark_eV": -2.2}, "B 2p": {"electrons_per_atom": 1.1, "centre_eV": -4.4, "lower_mark_eV": -6.2, "upper_mark_eV": -2.7}, "O 2p": {"electrons_per_atom": 5.2, "centre_eV": -2.74, "lower_mark_eV": -6.1, "upper_mark_eV": -0.6}, "F 2p": {"electrons_per_atom": 5.8, "centre_eV": -3.22, "lower_mark_eV": -4.0, "upper_mark_eV": -2.6}}, "shares_within_0.3_eV_of_the_valence_band_top_percent": {"O 2p": 91, "Zn 3d": 4, "Ba 5d": 2, "the rest": 2}, "shares_within_0.3_eV_of_the_conduction_band_bottom_percent": {"Ba 5d": 6, "O 2p": 6, "B 2p": 1, "the rest": 86}, "shares_of_the_highest_filled_state_percent": {"O 2p": 92, "Zn 3d": 4, "Ba 5d": 2, "the rest": 2}, "shares_of_the_lowest_empty_state_percent": {"Ba 5d": 5, "O 2p": 4, "B 2p": 1, "the rest": 90}}, "structure": {"cell": {"a": 8.126, "b": 17.39, "c": 7.137}, "sites": [["Ba", "4c", 0.1841, 0.25, 0.1371], ["Ba", "8d", 0.039, 0.1215, 0.6537], ["Zn", "8d", 0.0688, 0.5822, 0.909], ["B", "4c", 0.3083, 0.25, 0.5619], ["B", "8d", 0.2507, 0.0392, 0.0977], ["O", "4c", 0.2513, 0.25, 0.742], ["O", "8d", 0.0888, 0.5506, 0.6547], ["O", "8d", 0.1632, 0.0996, 0.0213], ["O", "8d", 0.1638, 0.6828, 0.9625], ["O", "8d", 0.1831, 0.5328, 0.115], ["F", "4c", -0.0054, 0.25, 0.4364]], "relaxed_in": "r²SCAN", "starting_structure": "a calculated one from the Materials Project"}, "ground_state": {"method": "r²SCAN", "program": "our DFT code", "energy_above_hull_meV_per_atom": 10, "magnetic_order": "none"}, "notes_on_the_results": {"notes": ["The highest energy at which Ba 5p holds most of the states is −10.52 eV, and the next band begins 3.55 eV above that.", "The rest of the states lies in shells that aren't named, such as most elements' outer s, or in no orbital, as between the atoms. At the conduction-band bottom it is so large that the named shells are a poor description. Most metals' empty p shells aren't projected on, so their neighbours' counts and shares take in part of that weight."]}, "run_times": {"this_property": ["Our DFT code, r²SCAN single point with density of states, 2 runs (72 atoms, 36 k-points, 224-point k-mesh for the density of states): 5.7 to 5.9 min each on 16 vCPUs (AMD EPYC).", "Of these, the runs added for the analysis of the shells (methods run: r²SCAN) used 90 vCPU-minutes.", "Of these, the runs added for the analysis of the band edges (methods run: r²SCAN) used 95 vCPU-minutes.", "A calculation may also rest on runs that weren't added for it."]}}